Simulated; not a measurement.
{"formula": "NaTlIn2Cl4", "space_group": "P2/m", "property": "orbital make-up of the electronic states", "method": {"name": "r²SCAN+rVV10, with Löwdin's projections of the states", "program": "our DFT code", "known_error": "In our tests on 61 crystals, our DFT code and VASP agreed within 0.05 eV on a centre and 1 point on a share nine times in ten, but another choice of orbitals often changes a share by 10 to 60% of itself, and typically moves a centre by 0.1 eV, or by 0.3 for an early metal's d and 0.7 for a metal's p."}, "notes": ["Our DFT code projects the states on free atoms' orbitals, made orthogonal by Löwdin's method, and our own script averages over energy, so counts and shares are approximate.", "A shell's centre is the mean energy of the middle 80% of its filled states, over all its element's atoms, and its marks are the means around their 10% and 90% points. Its count includes its share of the bonds, so a formally empty shell has one too.", "Energies are from the valence-band top, and states are counted down to −17 eV. A shell may have gaps between its marks, so its centre is a mean and needn't be a level. Weight in a distant band can pull a mark far out, and the centre too.", "The shares of the highest filled and the lowest empty state are means over any states that are degenerate with them. Those within 0.3 eV can differ, since a flatter band nearby can outweigh that state.", "The rest of the states lies in shells that aren't named, such as most elements' outer s, or in no orbital, as between the atoms. Most metals' empty p shells aren't projected on, so their neighbours' counts and shares take in part of that weight.", "These states are calculated without spin–orbit coupling, which would split In 5p and Tl 6p.", "The remaining notes are on the crystal's structure and ground state.", "Without spin–orbit coupling, the gap in r²SCAN+rVV10 of a halide of Tl or Pb is typically about 10% too narrow."], "structure": {"cell": {"a": 7.571, "b": 4.251, "c": 7.673, "beta": 108.17}, "sites": [["Na", "1a", 0, 0, 0], ["Tl", "1e", 0.5, 0.5, 0], ["In", "1f", 0, 0.5, 0.5], ["In", "1g", 0.5, 0, 0.5], ["Cl", "2m", 0.2307, 0, 0.7651], ["Cl", "2n", 0.2231, 0.5, 0.2251]], "relaxed_in": "r²SCAN+rVV10", "starting_structure": "a calculated one from the Alexandria database"}, "values": {"filled_shells": {"Tl 6s": {"electrons_per_atom": 1.9, "centre_eV": -4.43, "lower_mark_eV": -6.1, "upper_mark_eV": -1.6}, "Tl 6p": {"electrons_per_atom": 0.8, "centre_eV": null, "lower_mark_eV": null, "upper_mark_eV": -2.0}, "In 5s": {"electrons_per_atom": 1.9, "centre_eV": -3.11, "lower_mark_eV": -5.3, "upper_mark_eV": -0.7}, "In 5p": {"electrons_per_atom": 0.8, "centre_eV": null, "lower_mark_eV": null, "upper_mark_eV": -3.0}, "Cl 3p": {"electrons_per_atom": 5.5, "centre_eV": -3.5, "lower_mark_eV": -4.9, "upper_mark_eV": -2.1}}, "shares_within_0.3_eV_of_the_valence_band_top_percent": {"Cl 3p": 45, "In 5s": 38, "Tl 6s": 13, "Tl 6p": 2, "In 5p": 1, "the rest": 1}, "shares_within_0.3_eV_of_the_conduction_band_bottom_percent": {"In 5p": 65, "Tl 6p": 13, "Cl 3p": 11, "In 5s": 1, "the rest": 10}, "shares_of_the_highest_filled_state_percent": {"Cl 3p": 48, "In 5s": 36, "Tl 6s": 15, "the rest": 1}, "shares_of_the_lowest_empty_state_percent": {"In 5p": 68, "Tl 6p": 12, "Cl 3p": 10, "the rest": 10}}, "ground_state": {"method": "r²SCAN+rVV10", "program": "our DFT code", "energy_above_hull_meV_per_atom": 93, "magnetic_order": "none"}, "notes_on_the_results": {"notes": ["Part of Tl 6p lies far down, among the s bands, which pull its lower mark down to −15.7 eV, and can pull its centre too, which comes out at −6.01 eV, so neither is given as a value.", "Part of In 5p lies far down, among the s bands, which pull its lower mark down to −15.7 eV, and can pull its centre too, which comes out at −5.66 eV, so neither is given as a value."]}, "run_times": {"this_property": ["Our DFT code, r²SCAN+rVV10 single point with density of states (8 atoms, 96 k-points, 832-point k-mesh for the density of states): 30 s on 16 vCPUs (Intel Xeon)."]}}